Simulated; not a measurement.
{"formula": "MnFeIr2", "space_group": "P4/mmm", "property": "relaxed structure and formation energy", "method": {"name": "r²SCAN", "program": "dft", "known_error": "On magnetic metals in our tests, it missed measured formation enthalpies by 0.08 eV per atom and volumes by 2% on average. Its competing phases and elements may have used any of our builds. Put on one zero, their energies agreed within 0.13 meV per atom in nine of ten, but about one magnetic run in fifty ended in another state."}, "notes": ["A learned potential took the relaxation's first steps, and DFT finished it. No distortion of lower symmetry was looked for, except any that an order of spins or orbitals brings, so the crystal may be unstable against one.", "The values with spin–orbit coupling rest on a further run, with no atom moved and the spins started along c. All the others leave it out.", "The hull is built from a list of measured and predicted phases of these elements, in the same method. Most of those were relaxed by a learned potential and then loosely by DFT, which in a few left the potential's cell as it was.", "In our tests the cohesive energies of 22 transition metals missed by 0.4 eV per atom on average, and a compound carries its elements' errors in proportion.", "The states at the Fermi level are averaged over about 0.1 eV.", "The formation energy is relative to antiferromagnetic δ-Mn (lower in r²SCAN than its usual form), ferromagnetic bcc Fe and fcc Ir.", "Our list of phases has no other structure of this formula, so none was compared.", "r²SCAN puts the magnetic metals Cr, Fe and Co too low in energy beside many of their compounds, so one that has been made can seem unstable, most of all where that element is among its competing phases. In our tests, the formation energies of CoSb, Co₂P, Zr₂Co, HfCo₂, FeGe, FeSi and Cr₃Si lay about 0.1 to 0.2 eV per atom above measured ones, but those of Pt's alloys with Cr or Fe (CrPt₃, FePt, FePt₃ and Fe₃Pt) lay about as far below.", "r²SCAN can give a metal moments that are too large, or that the real one lacks, and can choose the wrong order."], "structure": {"cell": {"a": 3.908, "c": 3.54}, "sites": [["Mn", "1a", 0, 0, 0], ["Fe", "1c", 0.5, 0.5, 0], ["Ir", "2e", 0, 0.5, 0.5]], "relaxed_in": "r²SCAN", "before_relaxation": {"source": "a calculated one from the Alexandria database", "space_group": "P4/mmm", "cell": {"a": 3.833, "c": 3.613}, "sites": [["Mn", "1a", 0, 0, 0], ["Fe", "1c", 0.5, 0.5, 0], ["Ir", "2e", 0, 0.5, 0.5]]}}, "values": {"formation_energy_eV_per_atom": -0.293, "energy_above_hull_meV_per_atom": 43, "cohesive_energy_eV_per_atom": 5.83, "band_gap_eV": 0.0, "states_at_fermi_level_per_eV_per_atom": 0.43, "unenhanced_sommerfeld_coefficient_mJ_per_K2_per_mol_of_atoms": 1.0, "density_g_per_cm3": 15.21, "volume_Å3_per_atom": 13.51, "magnetic_order": "ferrimagnetic", "kind_of_order_is_decided_in_this_method": true, "net_moment_μB_per_formula_unit": 0.63, "formation_energy_with_spin_orbit_eV_per_atom": -0.293, "band_gap_with_spin_orbit_eV": 0.0, "states_at_fermi_level_with_spin_orbit_per_eV_per_atom": 0.44, "dimensions_of_bonding": 3, "is_polar": false, "nearest_neighbours_Å": {"Fe–Ir": 2.64, "Mn–Ir": 2.64}, "neighbours": {"Mn": "8 Ir at 2.64 Å and 4 Fe at 2.76 Å [cuboctahedron]", "Fe": "8 Ir at 2.64 Å and 4 Mn at 2.76 Å [cuboctahedron]", "Ir": "4 Mn at 2.64 Å, 4 Fe at 2.64 Å and 4 Ir at 2.76 Å [cuboctahedron]"}, "shortest_distances_of_other_pairs_Å": {"Mn–Mn": 3.54, "Fe–Fe": 3.54}, "lowest_mixture_of_other_formulas": [{"formula": "FeIr", "space_group": "Pm-3m", "share_of_atoms": 0.5, "formation_energy_eV_per_atom": -0.2, "structure_is_by_analogy": true}, {"formula": "MnIr", "space_group": "P4/mmm", "share_of_atoms": 0.5, "formation_energy_eV_per_atom": -0.471, "structure_is_by_analogy": true}], "energy_above_that_mixture_meV_per_atom": 43}, "run_times": {"relaxation_and_ground_state": ["The learned potential PET-OMat, first guess at the structure, which DFT may not use (4 atoms): 10 s on 4 vCPUs (AMD EPYC).", "r²SCAN single point, 30 runs (spin-polarised): from 5 s (4 atoms, 160 k-points) to 30 s (16 atoms, 200 k-points, light settings) on 4 vCPUs (AMD EPYC), summing to 7.0 min.", "r²SCAN single point, 2 runs (spin-polarised): 12 s (16 atoms, 256 k-points, light settings) and 17 s (8 atoms, 10×10×10 k-mesh) on 16 vCPUs (AMD EPYC).", "r²SCAN relaxation, 5 runs (4 atoms, spin-polarised): from 13 s (648 k-points, 4 steps) to 36 s (686 k-points, 12 steps) on 4 vCPUs (AMD EPYC), summing to 99 s.", "r²SCAN relaxation, 8 runs (spin-polarised): from 9 s (8 atoms, 7×7×7 k-mesh, 2 steps) to 26 s (16 atoms, 243 k-points, 7 steps) on 16 vCPUs, summing to 2.2 min.", "r²SCAN single point with band energies (4 atoms, 3,744 k-points, bands at 354 k-points, spin-polarised): 10 s on 16 vCPUs (AMD EPYC).", "r²SCAN single point with density of states (4 atoms, 2,662 k-points, spin-polarised): 20 s on 4 vCPUs (AMD EPYC).", "r²SCAN+SOC single point with density of states (4 atoms, 2,662 k-points): 23 s on 16 vCPUs (AMD EPYC).", "Together these used 88 vCPU-minutes."]}}